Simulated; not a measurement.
{"formula": "Ag2Zr(PO4)2", "space_group": "P-3", "property": "effective masses", "method": {"name": "r²SCAN without spin–orbit coupling or phonons, as the bare bands' conductivity masses, averaged over each edge's carriers at 300 K", "program": "The DFT code and BoltzTraP2 26.3.1", "known_error": "We have no test on bands as narrow as its holes', whose masses depend strongly on the functional, and whose real carriers often hop as small polarons, while in our tests the electrons' masses of 12 semiconductors were 8% off HSE06's."}, "notes": ["A carrier's mass is the harmonic mean over directions.", "The distance to the next band is the least at one k-point, among the states within 0.1 eV of the edge.", "The remaining notes are on the crystal's structure and ground state.", "r²SCAN puts Cu's and Ag's filled d levels too high, so such a compound's gap is typically 0.8 to 1.5 eV too narrow, and can close."], "structure": {"cell": {"a": 5.044, "c": 8.418}, "sites": [["Ag", "2d", "1/3", "2/3", 0.3471], ["Zr", "1a", 0, 0, 0], ["P", "2d", "1/3", "2/3", 0.7886], ["O", "2d", "1/3", "2/3", 0.6105], ["O", "6g", 0.0654, 0.3631, 0.8544]], "relaxed_in": "r²SCAN", "starting_structure": "a calculated one, made by putting other elements into a structure from the Materials Project or the Crystallography Open Database and relaxing it with the learned potential PET-OMat"}, "values": {"electron_mass_mₑ": 0.67, "electron_masses_by_direction_mₑ": {"in the ab plane": 0.71, "along c": 0.6}, "electron_density_of_states_mass_mₑ": 0.65, "effective_density_of_conduction_states_at_300_K_per_cm3": 1.3e+19, "conduction_bottom_at": "Γ", "distance_to_the_next_conduction_band_eV": 0.95, "hole_mass_mₑ": 4.9, "hole_masses_by_direction_mₑ": {"in the ab plane": 8.5, "along c": 2.7}, "hole_density_of_states_mass_mₑ": 14, "effective_density_of_valence_states_at_300_K_per_cm3": 1.3e+21, "valence_top_at": "M", "distance_to_the_next_valence_band_eV": 0.0}, "ground_state": {"method": "r²SCAN", "program": "dft", "energy_above_hull_meV_per_atom": 51, "magnetic_order": "none"}, "run_times": {"this_property": ["r²SCAN single point with band energies (13 atoms, 75 k-points, bands at 56 k-points): 13 s on 4 vCPUs (AMD EPYC).", "r²SCAN single point with band energies, 4 runs (13 atoms, 75 k-points): from 9 s (bands at 241 k-points) to 13 s (bands at 320 k-points) on 16 vCPUs (AMD EPYC), summing to 41 s.", "BoltzTraP2, band interpolation and Boltzmann transport (13 atoms, 6 bands, 554 irreducible k-points): 12 s on 4 vCPUs (Intel Xeon).", "Together these used 13 vCPU-minutes."]}}